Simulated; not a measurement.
{"formula": "SrPt4P6", "space_group": "C2/c", "property": "dielectric response", "method": {"name": "r²SCAN perturbation theory, at 0 K", "program": "dft", "known_error": "In our tests against measurements, in r²SCAN, electronic permittivities over 5, in transition metals' compounds, were typically 16% too high (12 crystals), and static ones under 20 in those compounds were 13% off (10, mostly measured at room temperature)."}, "notes": ["In our tests on crystals that have gaps under 1.5 eV and no Pb or Bi, the electronic permittivity was up to 40% off.", "The indices and the reflectance, at normal incidence, hold well below the gap and above the vibrations, and the polarisability is by Clausius and Mossotti's relation. A single permittivity is a mean over directions, and the single index and the reflectance follow from the mean electronic permittivity. The principal indices are listed lowest first, and the birefringence is their spread.", "Tensors have x along a and y in the plane of a and b, and a Born tensor is that of the atom at its site's listed position, with a row for each direction of the field. An element's sites are numbered in the structure's order.", "The listed frequencies are harmonic, at Γ and transverse, with each degenerate set given once. Stability away from Γ wasn't calculated.", "The values leave out spin–orbit coupling."], "caution": "Some of these results are doubtful; see the notes after them.", "structure": {"cell": {"a": 8.299, "b": 8.016, "c": 11.497, "beta": 90.66}, "sites": [["Sr", "4e", 0, 0.0994, 0.25], ["Pt", "4a", 0, 0, 0], ["Pt", "4b", 0, 0.5, 0], ["Pt", "8f", 0.2148, 0.2076, 0.7502], ["P", "8f", 0.1094, 0.4794, 0.6947], ["P", "8f", 0.1376, 0.2461, 0.9488], ["P", "8f", 0.2493, 0.365, 0.447]], "relaxed_in": "r²SCAN", "starting_structure": "a calculated one from the Materials Project"}, "values": {"static_permittivity": 19.8, "electronic_permittivity": 16.3, "ionic_permittivity": 3.54, "refractive_index": 4.03, "principal_refractive_indices": [3.955, 4.019, 4.12], "birefringence": 0.165, "reflectance_below_the_gap": 0.363, "electronic_polarisability_Å3_per_formula_unit": 38.1, "static_permittivity_tensor": [[18.7, 0, 0.2], [0, 20.2, 0], [0.2, 0, 20.5]], "electronic_permittivity_tensor": [[15.6, 0, 0], [0, 17.0, 0], [0, 0, 16.2]], "born_charges_e": [{"site": "Sr", "mean": 2.82, "tensor": [[2.93, 0, 0], [0, 2.77, 0], [-0.07, 0, 2.77]]}, {"site": "Pt1", "mean": -2.62, "tensor": [[-2.06, 0.31, 0.38], [-0.05, -2.31, -0.66], [0.62, -0.72, -3.5]]}, {"site": "Pt2", "mean": -3.12, "tensor": [[-2.62, -0.01, -0.05], [0.25, -3.44, 0.32], [0.39, 0.77, -3.3]]}, {"site": "Pt3", "mean": -2.6, "tensor": [[-3.24, -0.63, -0.21], [-0.85, -2.54, -0.52], [-0.53, 0.01, -2.02]]}, {"site": "P1", "mean": 1.33, "tensor": [[1.31, 0.45, -0.64], [0.34, 0.86, -0.14], [-0.42, 0.14, 1.82]]}, {"site": "P2", "mean": 1.34, "tensor": [[1.9, -0.22, 0.54], [-0.24, 1.12, -0.05], [0.54, -0.09, 1.0]]}, {"site": "P3", "mean": 1.39, "tensor": [[0.9, -0.21, 0.15], [-0.26, 2.05, -0.37], [-0.05, -0.3, 1.22]]}], "infrared_active_frequencies_cm-1": [57, 63, 67, 74, 101, 107, 109, 109, 120, 143, 143, 150, 151, 152, 155, 157, 169, 184, 273, 275, 283, 288, 289, 316, 323, 327, 332, 345, 350, 360, 360, 370, 378, 387, 390, 462], "permittivity_that_each_adds": [0.38, 0.0, 0.16, 0.07, 0.08, 0.0, 0.04, 0.04, 0.03, 0.0, 0.19, 0.1, 0.09, 0.01, 0.0, 0.09, 0.33, 0.35, 0.05, 0.24, 0.37, 0.07, 0.29, 0.09, 0.17, 0.01, 0.0, 0.15, 0.02, 0.08, 0.01, 0.0, 0.0, 0.0, 0.0, 0.0], "other_optical_frequencies_cm-1": [59, 76, 96, 108, 117, 129, 131, 165, 184, 271, 303, 331, 337, 340, 350, 356, 366, 369, 391, 400, 431, 437, 449, 468, 472, 489, 490], "highest_polar_longitudinal_frequency_cm-1": 463}, "ground_state": {"method": "r²SCAN", "program": "dft", "energy_above_hull_meV_per_atom": 0, "magnetic_order": "none"}, "notes_on_the_results": {"notes": ["The k-mesh may be coarse for the vibrations. It wasn't refined further, since a small error in their forces would change the static permittivity by under 4%.", "The least direct gap is only 0.72 eV in r²SCAN, whose gaps are usually too narrow, so the electronic permittivity and the figures that grow with it may be too large. In our tests r²SCAN's ε∞ was 7% above measurement in GaAs, but 29% in Cu₂O, whose band edge has d states.", "Of the 3.54 that the ions add to the mean permittivity, 0.38 comes from the vibration at 57 cm⁻¹ (kinetic energy 63% Pt, 25% Sr and 12% P), 0.37 from that at 283 cm⁻¹ (90% P) and 0.35 from that at 184 cm⁻¹ (59% Sr and 41% Pt). The polar vibrations' mean frequency, weighted by what each adds and taken over inverse squares, is 121 cm⁻¹.", "The lowest optical vibration's kinetic energy is 63% Pt, 25% Sr and 12% P, and the highest one's 100% P.", "The structure's symmetry forbids piezoelectricity.", "The remaining notes are on the crystal's structure and ground state.", "At its size, the gap in r²SCAN is typically 20 to 40% too narrow, by our tests, and can be under half the real one."]}, "run_times": {"this_property": ["r²SCAN DFPT Γ-point phonons, permittivity and Born charges with their ground state (22 atoms, 100 k-points, 405-point k-mesh for the density and further k-points of its own for the field's response): 9.9 min on 16 vCPUs (AMD EPYC)."]}}